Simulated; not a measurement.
{"material": "CuAu(101) on NbB(010) (CrB structure)", "family": "metal films on borides", "design": {"metal": "CuAu(101)", "substrate": "NbB(010)"}, "interface": "CuAu(101) on NbB(010) (CrB structure)", "metal_structure": "L1₀", "model": "A clean film on a clean face, at 0 K. It is strained to a common cell with at least six of its atoms to a layer, and never to a smaller one or a multiple of that, even where the two lattices match, so it usually meets the face at many different sites. The work of adhesion is the work to part them, or twice the metal's surface energy if that is less. The contact angle follows from it by the Young–Dupré equation.", "method": "r²SCAN+rVV10 with PAW at 450 eV, in the DFT code. The learned potential PET-MAD searched for the face's reconstruction and the film's placing, and DFT relaxed the lowest that it found, with the ceramic's lower half held and the film's outer layers rigid. There is no dipole correction. Each material's crystal and surface energy, and an insulator's band edges, were calculated once beforehand, and aren't among this design's timed runs.", "check_against_measurements": {"summary": "The work of adhesion was compared with published wetting, mostly read at second hand (Samsonov 1973, Passerone 2006 and 2007, and others). Nearly all is of liquid drops, whose works were divided by 0.78, the median ratio of the liquids' measured tensions to the calculated surface energies. On 18 pairs, changes were 1.21 J/m² off, against 1.36 for predicting none. All 18 were calculated to wet fully, though 13 were measured at over 90°, perhaps on oxidised faces. Each value is then twice the metal's surface energy, whatever the substrate. With one disputed pair, Cu on TiB₂, the method is no better than predicting no change. The height is unchecked. Those pairs are all on TiB₂, ZrB₂ and HfB₂, so the other borides are unchecked, as are films of Sb, Bi and compounds.", "properties": {"work of adhesion": {"bar": "missed, with an error in a change of 1.21 J/m² where at most 0.45 was allowed, and 55% of signs right where 80% were needed", "least_change_taken_as_resolved": "1.3 J/m²"}}}, "warnings": ["The film is perfectly ordered, and none of its elements is let gather at a face. Its contact angle is only formal."], "work_of_adhesion_J_per_m2": 2.81, "work_to_part_J_per_m2": 3.56, "work_to_part_before_sides_relax_J_per_m2": 4.09, "work_to_part_by_PET_MAD_J_per_m2": 2.9, "given_back_as_sides_relax_J_per_m2": {"film": 0.45, "ceramic": 0.07}, "contact_angle_degrees": 0, "metal_surface_energy_J_per_m2": 1.41, "ceramic_surface_energy_mean_of_both_faces_J_per_m2": 3.72, "first_layer_above_highest_ceramic_atom_angstrom": 2.21, "first_layer_to_nearest_ceramic_atom": {"Au–Nb": {"least_angstrom": 2.71, "mean_angstrom": 2.76, "film_atoms": 5, "film_atoms_near_the_least": 5, "near_means_within_angstrom": 0.35}, "Au–B": {"least_angstrom": 3.25, "mean_angstrom": 3.49, "film_atoms": 5, "film_atoms_near_the_least": 4, "near_means_within_angstrom": 0.35}, "Cu–Nb": {"least_angstrom": 2.63, "mean_angstrom": 2.69, "film_atoms": 5, "film_atoms_near_the_least": 5, "near_means_within_angstrom": 0.35}, "Cu–B": {"least_angstrom": 2.32, "mean_angstrom": 3.17, "film_atoms": 5, "film_atoms_near_the_least": 2, "near_means_within_angstrom": 0.35}}, "in_the_top_angstrom_of_a_cell_of_the_bare_face": "1 Nb and 1 B", "area_angstrom2": 62.5, "film_principal_strains": [0.0084, -0.0397], "angle_as_laid_between_film_shortest_in_plane_bond_and_face_shortest_repeat_degrees": 30.7, "k_mesh": [4, 3, 1], "crystals": ["NbB is indexed in Cmcm, with a = 3.293 Å, b = 8.729 Å, c = 3.163 Å, as DFT relaxed it. It started from the Crystallography Open Database's entry 1511254, which PET-MAD relaxed first.", "CuAu is indexed in P4/mmm, with a = 2.845 Å, c = 3.533 Å, as DFT relaxed it. It started from the Crystallography Open Database's entry 9004223, which PET-MAD relaxed first."], "structure_relaxed_by_PET_MAD": {"cell_angstrom": [[-6.586, 3.163, 0.0], [-6.586, -6.326, 0.0], [0.0, 0.0, 27.083]], "elements": ["Nb", "Nb", "Nb", "Nb", "Nb", "Nb", "B", "B", "B", "B", "B", "B", "B", "B", "B", "B", "B", "B", "Nb", "Nb", "Nb", "Nb", "Nb", "Nb", "Nb", "Nb", "Nb", "Nb", "Nb", "Nb", "B", "B", "B", "B", "B", "B", "B", "B", "B", "B", "B", "B", "Nb", "Nb", "Nb", "Nb", "Nb", "Nb", "Cu", "Cu", "Cu", "Cu", "Cu", "Au", "Au", "Au", "Au", "Au", "Cu", "Cu", "Cu", "Cu", "Cu", "Au", "Au", "Au", "Au", "Au", "Cu", "Cu", "Cu", "Cu", "Cu", "Au", "Au", "Au", "Au", "Au", "Cu", "Cu", "Cu", "Cu", "Cu", "Au", "Au", "Au", "Au", "Au"], "positions_angstrom": [[-3.293, -0.792, 5.5], [-6.586, -0.792, 5.5], [-9.879, -0.792, 5.5], [-6.586, -3.955, 5.5], [-9.879, -3.955, 5.5], [-6.586, 2.371, 5.5], [-4.94, -2.373, 6.255], [-8.233, -2.373, 6.255], [-11.526, -2.373, 6.255], [-1.647, 0.79, 6.255], [-4.94, 0.79, 6.255], [-8.233, 0.79, 6.255], [-4.939, -0.791, 7.205], [-8.232, -0.791, 7.205], [-4.939, -3.954, 7.205], [-8.232, -3.954, 7.205], [-4.939, 2.372, 7.205], [-1.646, -0.791, 7.205], [-3.293, -2.372, 7.985], [-6.586, -2.372, 7.985], [-9.879, -2.372, 7.985], [-6.586, -5.535, 7.985], [-3.293, 0.791, 7.985], [-6.586, 0.791, 7.985], [-4.938, -0.788, 9.839], [-8.234, -0.784, 9.85], [-4.924, -3.944, 9.829], [-8.232, -3.952, 9.805], [-4.951, 2.365, 9.831], [-1.642, -0.794, 9.851], [-3.301, -2.372, 10.647], [-6.582, -2.366, 10.598], [-9.874, -2.369, 10.598], [-6.588, -5.536, 10.597], [-3.294, 0.788, 10.603], [-6.573, 0.792, 10.648], [-3.296, -0.8, 11.564], [-6.578, -0.781, 11.563], [-9.874, -0.795, 11.599], [-6.579, -3.952, 11.508], [-9.881, -3.952, 11.512], [-6.589, 2.376, 11.598], [-4.987, -2.386, 12.426], [-8.21, -2.443, 12.37], [-11.524, -2.372, 12.345], [-1.655, 0.87, 12.366], [-4.883, 0.803, 12.439], [-8.23, 0.786, 12.413], [-9.813, -0.933, 13.926], [-13.248, -3.812, 13.914], [-10.92, 1.169, 14.936], [-14.828, -0.746, 14.751], [-18.716, -2.682, 14.971], [-14.848, -5.526, 15.115], [-12.334, -1.158, 14.707], [-16.085, -3.024, 14.709], [-13.544, 1.508, 14.695], [-10.753, -3.552, 14.729], [-7.722, -0.617, 17.187], [-11.71, -2.453, 17.042], [-15.716, -4.288, 17.186], [-13.014, 0.067, 17.028], [-16.994, -1.827, 17.039], [-10.363, -0.284, 17.053], [-14.332, -2.131, 17.004], [-18.32, -4.051, 17.158], [-15.675, 0.378, 17.037], [-13.063, -4.633, 17.126], [-10.02, -1.653, 19.367], [-13.972, -3.551, 19.367], [-11.338, 0.877, 19.367], [-15.289, -1.021, 19.367], [-19.241, -2.919, 19.367], [-8.703, 0.561, 19.367], [-12.655, -1.337, 19.367], [-16.606, -3.235, 19.367], [-13.972, 1.193, 19.367], [-11.338, -3.868, 19.367], [-8.466, -0.907, 21.583], [-12.417, -2.804, 21.583], [-16.369, -4.702, 21.583], [-13.734, -0.274, 21.583], [-17.686, -2.172, 21.583], [-11.1, -0.59, 21.583], [-15.052, -2.488, 21.583], [-12.417, 1.94, 21.583], [-16.369, 0.042, 21.583], [-13.734, -5.019, 21.583]]}, "structure_relaxed_by_DFT": {"cell_angstrom": [[-6.586, 3.163, 0.0], [-6.586, -6.326, 0.0], [0.0, 0.0, 27.083]], "elements": ["Nb", "Nb", "Nb", "Nb", "Nb", "Nb", "B", "B", "B", "B", "B", "B", "B", "B", "B", "B", "B", "B", "Nb", "Nb", "Nb", "Nb", "Nb", "Nb", "Nb", "Nb", "Nb", "Nb", "Nb", "Nb", "B", "B", "B", "B", "B", "B", "B", "B", "B", "B", "B", "B", "Nb", "Nb", "Nb", "Nb", "Nb", "Nb", "Cu", "Cu", "Cu", "Cu", "Cu", "Au", "Au", "Au", "Au", "Au", "Cu", "Cu", "Cu", "Cu", "Cu", "Au", "Au", "Au", "Au", "Au", "Cu", "Cu", "Cu", "Cu", "Cu", "Au", "Au", "Au", "Au", "Au", "Cu", "Cu", "Cu", "Cu", "Cu", "Au", "Au", "Au", "Au", "Au"], "positions_angstrom": [[-3.293, -0.792, 5.5], [-6.586, -0.792, 5.5], [-9.879, -0.792, 5.5], [-6.586, -3.955, 5.5], [-9.879, -3.955, 5.5], [-6.586, 2.371, 5.5], [-4.94, -2.373, 6.255], [-8.233, -2.373, 6.255], [-11.526, -2.373, 6.255], [-1.647, 0.79, 6.255], [-4.94, 0.79, 6.255], [-8.233, 0.79, 6.255], [-4.939, -0.791, 7.205], [-8.232, -0.791, 7.205], [-4.939, -3.954, 7.205], [-8.232, -3.954, 7.205], [-4.939, 2.372, 7.205], [-1.646, -0.791, 7.205], [-3.293, -2.372, 7.985], [-6.586, -2.372, 7.985], [-9.879, -2.372, 7.985], [-6.586, -5.535, 7.985], [-3.293, 0.791, 7.985], [-6.586, 0.791, 7.985], [-4.939, -0.79, 9.867], [-8.234, -0.786, 9.884], [-4.926, -3.949, 9.862], [-8.233, -3.953, 9.826], [-4.952, 2.368, 9.864], [-1.644, -0.794, 9.886], [-3.305, -2.373, 10.661], [-6.59, -2.365, 10.612], [-9.872, -2.372, 10.614], [-6.593, -5.533, 10.612], [-3.289, 0.786, 10.615], [-6.572, 0.794, 10.666], [-3.295, -0.795, 11.564], [-6.582, -0.783, 11.564], [-9.874, -0.794, 11.611], [-6.58, -3.948, 11.504], [-9.885, -3.955, 11.506], [-6.591, 2.378, 11.615], [-4.99, -2.374, 12.431], [-8.224, -2.466, 12.39], [-11.527, -2.371, 12.349], [-1.648, 0.898, 12.386], [-4.882, 0.79, 12.448], [-8.234, 0.791, 12.407], [-9.814, -0.92, 13.926], [-13.239, -3.814, 13.927], [-10.894, 1.154, 14.949], [-14.801, -0.732, 14.786], [-18.701, -2.636, 14.997], [-14.839, -5.53, 15.112], [-12.327, -1.171, 14.737], [-16.084, -3.023, 14.71], [-13.499, 1.528, 14.68], [-10.709, -3.53, 14.722], [-7.72, -0.627, 17.163], [-11.703, -2.463, 17.038], [-15.713, -4.288, 17.167], [-13.022, 0.071, 17.035], [-16.993, -1.839, 17.028], [-10.363, -0.285, 17.052], [-14.328, -2.139, 16.999], [-18.321, -4.058, 17.145], [-15.681, 0.369, 17.044], [-13.068, -4.64, 17.127], [-10.032, -1.657, 19.324], [-13.983, -3.555, 19.324], [-11.349, 0.873, 19.324], [-15.301, -1.025, 19.324], [-19.252, -2.922, 19.324], [-8.715, 0.557, 19.324], [-12.666, -1.341, 19.324], [-16.618, -3.239, 19.324], [-13.984, 1.189, 19.324], [-11.349, -3.871, 19.324], [-8.477, -0.911, 21.54], [-12.429, -2.808, 21.54], [-16.38, -4.706, 21.54], [-13.746, -0.278, 21.54], [-17.698, -2.176, 21.54], [-11.112, -0.594, 21.54], [-15.063, -2.492, 21.54], [-12.429, 1.936, 21.54], [-16.38, 0.038, 21.54], [-13.746, -5.022, 21.54]]}, "work_of_adhesion_is_capped": "The calculated work to part is larger than the metal's own work of cohesion, so the work of adhesion is the latter. The work to part is the interface's, and a margin of under about 0.1 J/m² doesn't settle which would break first.", "run_times": ["search of a film's placings with PET-MAD (88 atoms): 66 s on 16 vCPUs (AMD EPYC).", "r²SCAN+rVV10 relaxation of a slab, 5 runs (40 to 88 atoms): 26 to 605 s each on 16 vCPUs (AMD EPYC, Intel Xeon)."]}